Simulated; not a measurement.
{"formula": "Ba3Ag3Ga8", "space_group": "Immm", "property": "relaxed structure and formation energy", "method": {"name": "r²SCAN", "program": "dft", "known_error": "On alloys and other crystals with few anions or none in our tests, it missed measured formation enthalpies by 0.05 eV per atom and volumes by 1.5% on average. Its competing phases and elements may have used any of our builds. Put on one zero, their energies agreed within 0.13 meV per atom in nine of ten, but about one magnetic run in fifty ended in another state."}, "notes": ["A learned potential took the relaxation's first steps, and DFT finished it. No distortion of lower symmetry was looked for, except any that an order of spins or orbitals brings, so the crystal may be unstable against one.", "The hull is built from a list of measured and predicted phases of these elements, in the same method. Most of those were relaxed by a learned potential and then loosely by DFT, which in a few left the potential's cell as it was.", "In our tests the cohesive energies of 22 transition metals missed by 0.4 eV per atom on average, and a compound carries its elements' errors in proportion.", "The states at the Fermi level are averaged over about 0.1 eV.", "A label such as Ba1 counts that element's sites, in the structure's order.", "The formation energy is relative to bcc Ba, fcc Ag and α-Ga.", "Our list of phases has no other structure of this formula, so none was compared."], "structure": {"cell": {"a": 4.59, "b": 10.146, "c": 13.774}, "sites": [["Ba", "2a", 0, 0, 0], ["Ba", "4i", 0, 0, 0.3075], ["Ag", "2d", 0.5, 0, 0.5], ["Ag", "4h", 0, 0.2173, 0.5], ["Ga", "8l", 0, 0.2722, 0.1433], ["Ga", "8l", 0, 0.3631, 0.3342]], "relaxed_in": "r²SCAN", "before_relaxation": {"source": "a calculated one from the Alexandria database", "space_group": "Immm", "cell": {"a": 4.635, "b": 10.27, "c": 13.872}, "sites": [["Ba", "2a", 0, 0, 0], ["Ba", "4i", 0, 0, 0.3063], ["Ag", "2d", 0.5, 0, 0.5], ["Ag", "4h", 0, 0.2162, 0.5], ["Ga", "8l", 0, 0.2738, 0.1402], ["Ga", "8l", 0, 0.3621, 0.3339]]}}, "values": {"formation_energy_eV_per_atom": -0.351, "energy_above_hull_meV_per_atom": 83, "cohesive_energy_eV_per_atom": 3.03, "band_gap_eV": 0.0, "states_at_fermi_level_per_eV_per_atom": 0.4, "unenhanced_sommerfeld_coefficient_mJ_per_K2_per_mol_of_atoms": 0.94, "density_g_per_cm3": 6.7, "volume_Å3_per_atom": 22.91, "magnetic_order": "none", "dimensions_of_bonding": 3, "is_polar": false, "nearest_neighbours_Å": {"Ga–Ga": 2.69, "Ag–Ga": 2.72, "Ba–Ga": 3.32}, "neighbours": {"Ba1": "12 Ga (4 at 3.39 and 8 at 3.52 Å) and 4 Ag at 3.67 Å", "Ba2": "12 Ga at 3.32 to 3.70 Å and 4 Ag (2 at 3.45 and 2 at 3.51 Å)", "Ag1": "4 Ga at 3.04 Å, 4 Ag at 3.18 Å and 4 Ba at 3.51 Å [cuboctahedron]", "Ag2": "6 Ga (2 at 2.72 and 4 at 3.03 Å), 2 Ag at 3.18 Å and 4 Ba (2 at 3.45 and 2 at 3.67 Å)", "Ga1": "3 Ga (2 at 2.69 and 1 at 2.79 Å), 3 Ag (2 at 3.03 and 1 at 3.04 Å) and 4 Ba (2 at 3.33, 1 at 3.39 and 1 at 3.57 Å)", "Ga2": "4 Ga (2 at 2.69, 1 at 2.78 and 1 at 2.79 Å), 1 Ag at 2.72 Å and 5 Ba (2 at 3.32, 2 at 3.52 and 1 at 3.70 Å)"}, "lowest_mixture_of_other_formulas": [{"formula": "BaAgGa3", "space_group": "Cmcm", "share_of_atoms": 0.816, "formation_energy_eV_per_atom": -0.433, "structure_is_by_analogy": true}, {"formula": "BaGa2", "space_group": "P6/mmm", "share_of_atoms": 0.122, "formation_energy_eV_per_atom": -0.577, "structure_is_from": "the Materials Project"}, {"formula": "BaAg5", "space_group": "P6/mmm", "share_of_atoms": 0.061, "formation_energy_eV_per_atom": -0.164, "structure_is_from": "the Materials Project"}], "energy_above_that_mixture_meV_per_atom": 83}, "notes_on_the_results": {"notes": ["No moments survive from a start with parallel spins."]}, "run_times": {"relaxation_and_ground_state": ["The learned potential PET-MAD, first guess at the structure, which DFT may not use (14 atoms): 16 s on 4 vCPUs (AMD EPYC).", "r²SCAN single point, 3 runs (14 atoms): from 17 s (96 k-points, light settings) to 31 s (45 k-points, spin-polarised) on 4 vCPUs (Intel Xeon), summing to 77 s.", "r²SCAN single point (14 atoms, 288 k-points): 13 s on 16 vCPUs (Intel Xeon).", "r²SCAN relaxation (14 atoms, 135 k-points, 4 steps): 20 s on 16 vCPUs (Intel Xeon).", "r²SCAN single point with band energies (14 atoms, 135 k-points, bands at 148 k-points): 41 s on 16 vCPUs (Intel Xeon).", "Together these used 26 vCPU-minutes."]}}